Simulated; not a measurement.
{"formula": "Sm2RuGe2", "space_group": "C2/m", "property": "magnetic moments under pressure", "method": {"name": "r²SCAN, from cells of slightly less and more volume with the shape and atoms relaxed, at 0 K", "program": "our DFT code", "known_error": "In our tests of r²SCAN on three strongly magnetic metals, the net moment's fall with pressure was within 12% of the measured one in two of them, but three times too small in YFe₂, and in 29 crystals whose d ln m/d ln V was 1 or more, another meta-GGA found no magnetic order in half, and typically differed by a factor of two in the rest; none of those tests used our PAW files with 4f in the core."}, "notes": ["The remaining notes are on the crystal's structure and ground state.", "Sm is calculated as trivalent, with its 4f electrons held in the core, so their moment and levels are left out. Its PAW file is pslibrary's, regenerated with an added f projector that was set by agreement with VASP."], "caution": "The crystal's structure or ground state is in some doubt; see the notes after the results.", "structure": {"cell": {"a": 11.024, "b": 4.314, "c": 10.427, "beta": 119.22}, "sites": [["Sm", "4i", 0.0018, 0, 0.1735], ["Sm", "4i", 0.1849, 0, 0.6082], ["Ru", "4i", 0.2731, 0, 0.1241], ["Ge", "4i", 0.3473, 0, 0.933], ["Ge", "4i", 0.4948, 0, 0.6273]], "relaxed_in": "r²SCAN", "starting_structure": "a measured one from the Crystallography Open Database"}, "values": {"log_moment_slope_with_log_volume": -1.9, "hydrostatic_bulk_modulus_GPa": 92.8}, "ground_state": {"method": "r²SCAN", "program": "our DFT code", "energy_above_hull_meV_per_atom": 16, "magnetic_order_without_4f_moments": "ferromagnetic", "kind_of_order_is_decided_in_this_method": false}, "notes_on_the_results": {"notes": ["With 2% less and more volume (steps of 0.02 in ln V), and the shape and atoms relaxed, in the same magnetic order, the pressure changes by +1.95 and −1.77 GPa, which is a bulk modulus of 92.8 GPa. Each 1% of volume changes a by 0.43%, b by 0.26% and c by 0.31%, and the angles too.", "The integral of the spin density's size, which is 0.09 μB per atom, changes by +3.79% when squeezed and by −3.80% when stretched, so d ln m/d ln V is −1.90. The net moment changes by +0.014 and −0.013 μB per formula unit.", "The remaining notes are on the crystal's structure and ground state.", "The magnetic order is undecided, since the lowest states are too close to rank with confidence. DFT often gives a metal weak moments, outside its 4f shells, that the real one lacks, so this one's may not be real. In the real crystal, ordered 4f spins can induce such weak moments, and set their order."]}, "run_times": {"this_property": ["Our DFT code, r²SCAN relaxation in a fixed cell, 9 runs (10 atoms, 480 k-points, spin-polarised): from 78 s (4 steps) to 3.3 min (6 steps) on 16 vCPUs (AMD EPYC), summing to 19 min."]}}